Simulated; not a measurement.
{"formula": "CrF6", "space_group": "R-3", "property": "refractive index and optical absorption", "method": {"name": "r²SCAN+rVV10 by independent particles, moved to HSE06's gap, without excitons, local fields, phonons or spin–orbit coupling", "program": "dft", "known_error": "In our tests on three crystals of molecules or rare-gas atoms the refractive index was 6 to 9% too high, partly because their relaxed cells are denser than the measured ones."}, "notes": ["The onsets rest on HSE06's gap, which is too narrow in such crystals, and leave out excitons, which lower a real edge and so take back much of that error, or reverse it. In our two tests, that gap lay 0.3 and 0.4 eV above the measured edge of absorption.", "Coordinates of k are in the reciprocal axes of the conventional cell.", "The remaining notes are on the crystal's structure and ground state.", "In a crystal of molecules, the gap in r²SCAN+rVV10 was typically 35 to 45% narrower than by G₀W₀ in our tests."], "structure": {"cell": {"a": 4.737, "c": 13.001}, "sites": [["Cr", "3a", 0, 0, 0], ["F", "18f", 0.0035, 0.2992, 0.0767]], "relaxed_in": "r²SCAN+rVV10", "starting_structure": "a calculated one from the Materials Project"}, "values": {"refractive_index_at_long_wavelengths": 2.08, "electronic_permittivity": 4.31, "refractive_index_at_589_nm": 2.24, "refractive_index_at_589_nm_by_polarisation": {"across c": 2.24, "along c": 2.25}, "birefringence_at_long_wavelengths": 0.007, "birefringence_at_589_nm": 0.01, "abbe_number": 8.2, "onset_of_direct_absorption_at_1_per_μm_eV": 3.5, "onset_above_band_gap_eV": 0.12, "onset_of_direct_absorption_at_10_per_μm_eV": 3.59, "direct_absorption_at_589_nm_per_μm": 0, "efficiency_of_an_ideal_solar_cell_0.5_μm_thick_by_direct_absorption_percent": 1.3}, "ground_state": {"method": "r²SCAN+rVV10", "program": "dft", "energy_above_hull_meV_per_atom": 0, "magnetic_order": "none"}, "notes_on_the_results": {"notes": ["Every transition is moved up by 1.29 eV, which makes the least direct gap 3.45 eV, as in HSE06. The band gap in HSE06 is 3.39 eV, and without phonons nothing is absorbed between the two.", "The transition across r²SCAN+rVV10's least direct gap, at the zone-boundary point k = (0, 0.5, 1), is forbidden or nearly so: its Kane energy 2|p|²/m is under 0.01 eV. No transition at that point up to 3.0 eV higher has a mean Kane energy of 1 eV.", "The polarisations' onsets lie close together: their spread, from where one reaches 1 per μm to where all do, is 0.02 eV.", "Up to 10 eV, the mean ε₂, smoothed by 0.1 eV, has peaks of 13 at 4.1 eV, 3.3 at 5.8 eV, 6.1 at 7.5 eV and 7.4 at 9.1 eV."]}, "run_times": {"this_property": ["HSE06 single point with band energies (7 atoms, 100 k-points, bands at 4 k-points): 9 s on 16 vCPUs (Intel Xeon).", "r²SCAN+rVV10 single point with independent-particle optics (7 atoms, 6×6×6 k-mesh, 53 bands, k·p interpolation between the k-points): 24 s on 4 vCPUs (Intel Xeon).", "r²SCAN+rVV10 single point with independent-particle optics (7 atoms, 6×6×6 k-mesh, 1 k-point for the optics, 16 empty bands): 17 s on 4 vCPUs (Intel Xeon).", "Together these used 5.1 vCPU-minutes."]}}